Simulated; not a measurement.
{"formula": "Mo2CoRh", "space_group": "Pmmm", "property": "magnetic ordering temperature, exchange couplings and magnons", "method": {"name": "r²SCAN linear response, with a classical Monte Carlo", "program": "The DFT code and UppASD 6.0.2"}, "notes": ["The spins are turned slightly, with all the electrons free to relax, and the energy is mapped on E = −Σ J e·e over pairs of unit vectors, so a positive J favours parallel spins.", "The Curie–Weiss temperature is much rougher than an ordering temperature, and can have the wrong sign where couplings compete.", "A coupling's neighbours are the number of such pairs that an atom of its first site has, on average.", "The remaining notes are on the crystal's structure and ground state.", "r²SCAN puts the magnetic metals Cr, Fe and Co too low in energy beside many of their compounds, so one that has been made can seem unstable, most of all where that element is among its competing phases.", "r²SCAN can give a metal moments that are too large, or that the real one lacks, and can choose the wrong order."], "caution": "Some of these results are doubtful; see the notes after them.", "structure": {"cell": {"a": 2.711, "b": 3.789, "c": 5.385}, "sites": [["Mo", "2q", 0, 0, 0.2393], ["Co", "1f", 0.5, 0.5, 0], ["Rh", "1h", 0.5, 0.5, 0.5]], "relaxed_in": "r²SCAN", "starting_structure": "a calculated one from the Alexandria database"}, "values": {"neel_temperature_K": 249, "mean_field_temperature_K": 378, "curie_weiss_temperature_K": -507, "model_keeps_the_order": true, "magnon_bandwidth_meV": 212, "fastest_magnon_speed_km_per_s": 110, "slowest_magnon_speed_km_per_s": 56, "mean_spins_with_what_they_induce_μB": {"Co": 1.07}, "chief_couplings": [{"pair": "Co–Co", "distance_Å": 2.71, "neighbours": 2, "spins": "parallel", "J_meV": -3.0}, {"pair": "Co–Co", "distance_Å": 3.79, "neighbours": 2, "spins": "opposed", "J_meV": -35.0}, {"pair": "Co–Co", "distance_Å": 4.66, "neighbours": 4, "spins": "opposed", "J_meV": -4.4}, {"pair": "Co–Co", "distance_Å": 5.39, "neighbours": 2, "spins": "opposed", "J_meV": -4.0}, {"pair": "Co–Co", "distance_Å": 5.42, "neighbours": 2, "spins": "parallel", "J_meV": -5.7}, {"pair": "Co–Co", "distance_Å": 6.03, "neighbours": 4, "spins": "opposed", "J_meV": -1.6}]}, "ground_state": {"method": "r²SCAN", "program": "dft", "energy_above_hull_meV_per_atom": 81, "magnetic_order": "antiferromagnetic"}, "notes_on_the_results": {"notes": ["In this calculation it is a metal.", "All of one atom's couplings add up to: Co +97.8 meV. In such a sum each counts as positive where it favours this order. The model fades them out between 12 and 24 Å, and each sum is of the faded ones, though the chief couplings are given whole. In the model, parallel spins lie 114 meV per spin above this order, with the structure held.", "In the model this order is stable against every small turn, so no spiral, canting or other order lies lower.", "Moments this small change their size as they turn, which the model leaves out, so the temperatures may be wrong by a factor of two or more.", "The magnons are from linear spin-wave theory without anisotropy. The higher magnons would be broadened by the electrons' spin flips. The model holds these small moments at a fixed size, so its magnons may be far off.", "The response is on a k-mesh of 900 points, with a smearing of 0.1 eV.", "A metal's distant couplings converge slowly. In our test on 142 metals of up to 16 atoms, by the force theorem, a k-mesh 1.5 times as fine, with the couplings faded out by 36 Å, changed the mean-field temperature by a median 1%. It changed those stiffnesses and magnon speeds that we would give as values by a median 3%, and one in ten by over 14%, and it reversed the order's stability against small turns in 9 of the metals."]}, "run_times": {"this_property": ["r²SCAN single point (8 atoms, 128 k-points, spin-polarised, light settings): 11 s on 4 vCPUs (Intel Xeon).", "r²SCAN single point with exchange couplings (8 atoms, 900 k-points, spin-polarised): 8.4 min on 8 vCPUs (Intel Xeon).", "UppASD, classical Heisenberg Monte Carlo temperature scan with the model's ground state and spin waves (2 spins and 1,048 couplings per cell, supercells of some thousands of spins): 7.4 min on 2 vCPUs (AMD EPYC).", "Together these used 83 vCPU-minutes."]}}